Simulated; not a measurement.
{"formula": "EuAl2Ge", "space_group": "Pnma", "property": "surface energy and work function", "of": {"face": "(0 0 1)", "termination": "Al, with EuGe at 0.18 Å beneath it as cut"}, "method": {"name": "r²SCAN on a slab", "program": "dft", "known_error": "In our r²SCAN tests on four faces of Fe and Ni, work functions were 0.25 to 1.0 eV too low, and Fe's mean surface energy matched measurement; other magnets' are untested."}, "notes": ["The slab was started in the crystal's magnetic order, and no other was tried at the face.", "The surface stress is rough: in our test on one face of a metal, it went from 0.8 to 1.9 N/m with the mesh and the thickness.", "The moments are sizes, for each element's outermost atoms, however deep those lie. Each is within a sphere whose radius is about 0.4 of its atom's shortest bond, so a change in that bond at the face changes the value by that alone.", "The cut breaks 19.4 Eu–Al (3.32 to 3.36 Å), 12.9 Eu–Ge (3.51 Å) and 6.5 Al–Ge (2.49 Å) bonds per nm², for the two new faces together.", "The slab is bare and stoichiometric. A learned potential (PET-OMat) chose its cut and starting positions, from which r²SCAN relaxed it. A reconstruction may have been missed, and no other thickness was tried.", "The remaining notes are on the crystal's structure and ground state.", "r²SCAN puts Eu's filled 4f levels too high, which narrows the gap of a compound of divalent Eu or closes it, and its volume can be 5% too small.", "r²SCAN can choose the wrong magnetic order in a metal."], "caution": "The crystal's structure or ground state is in some doubt; see the notes after the results.", "values": {"surface_energy_J_per_m2": 0.99, "work_function_eV": 4.03, "tensile_surface_stress_averaged_over_directions_N_per_m": 1.2, "outer_atoms_move_out_from_slab_middle_A": {"Al": 0.14}, "moment_within_spheres_of_topmost_atoms_μB": {"Eu": 6.81}, "their_moment_within_spheres_in_the_crystal_μB": {"Eu": 6.82}}, "structure": {"cell": {"a": 7.215, "b": 4.284, "c": 11.174}, "sites": [["Eu", "4c", 0.1458, 0.25, 0.1401], ["Al", "4c", 0.0273, 0.25, 0.6569], ["Al", "4c", 0.1496, 0.25, 0.4373], ["Ge", "4c", 0.1728, 0.25, 0.8593]], "relaxed_in": "r²SCAN", "starting_structure": "a calculated one from the Materials Project", "slab": {"atoms": 32, "thickness_A": 11.2, "surface_cell": {"a": 4.28, "b": 14.43, "gamma": 90.0}}}, "ground_state": {"method": "r²SCAN", "program": "dft", "energy_above_hull_meV_per_atom": 0, "magnetic_order": "antiferromagnetic", "kind_of_order_is_decided_in_this_method": false}, "notes_on_the_results": {"notes": ["Another cut of this face gives 1.01 J/m².", "The remaining notes are on the crystal's structure and ground state.", "The magnetic order is undecided, since the lowest states are too close to rank with confidence."]}, "run_times": {"this_property": ["The learned potential PET-OMat, first guess at the structure, which DFT may not use (32 atoms): 10 s on 4 vCPUs (AMD EPYC).", "The learned potential PET-OMat, screening and relaxations of candidate slabs, 4 runs: from 64 s (at most 96 atoms, 1 face) to 4.8 min (at most 151 atoms, 4 faces) on 16 vCPUs (AMD EPYC), summing to 12 min.", "r²SCAN relaxation in a fixed cell, 5 runs (spin-polarised, cell with vacuum, 5 steps): from 1.8 min (32 atoms, 27 k-points) to 18 min (128 atoms, 9 k-points) on 16 vCPUs (Intel Xeon), summing to 44 min.", "r²SCAN single point, 8 runs (spin-polarised): from 2.0 min (32 atoms, 52 k-points, cell with vacuum) to 17 min (128 atoms, 16 k-points, cell with vacuum) on 16 vCPUs (Intel Xeon), summing to 51 min.", "Together these used 28 vCPU-hours.", "These runs were for 5 cuts of its faces together."]}}